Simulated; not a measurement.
{"formula": "SmTe", "space_group": "Fm-3m", "property": "a calculation that gave no result", "of": "the gap and the moments in a hybrid functional", "method": {"name": "a hybrid functional, starting from the crystal as relaxed in r²SCAN+U (U = 5 eV on Sm)", "program": "dft", "settings": {"hybrid": "r2SCANh"}, "in_general": "Bands and any moments are made self-consistent in the hybrid from the ground state's magnetic order, with atoms held and without spin–orbit coupling. The less a crystal screens, the more exact exchange it needs. In our tests against 125 nonmagnetic solids' measured gaps, HSE06 was mostly nearer where PBE0 gave under 5 eV, which averaged 0.5 too wide. PBE0 was nearer above. Beyond 6.5 eV both fell short. The DFT code gives the levels and the moments, and our own scripts find the band edges among them.", "caveats": ["Its ground states have the 4f electrons of Sm in the valence, without multiplets, so a moment is a spin moment alone. The real Sm²⁺ ion has no moment in its ground state, since its orbital moment cancels its spin. So the magnetic order here isn't real, though in our tests with r²SCAN+U it moved the gap by 0.5 eV."]}, "notes": ["Its times may leave out other runs that it had begun."], "structure": {"cell": {"a": 6.65}, "sites": [["Sm", "4a", 0, 0, 0], ["Te", "4b", 0.5, 0.5, 0.5]], "relaxed_in": "r²SCAN+U (U = 5 eV on Sm)", "starting_structure": "a measured one from the Crystallography Open Database"}, "notes_on_the_results": {"notes": ["It stopped with an error."]}, "run_times": {"this_calculation": ["r²SCANh single point with band energies, 2 runs (4 atoms, 49 k-points, bands at 3 k-points, spin-polarised): 38 to 40 s each on 16 vCPUs (AMD EPYC).", "PBEsol+U single point, 2 runs (4 atoms, 25 k-points, spin-polarised): 2 s each on 4 vCPUs (AMD EPYC).", "PBEsol+U search for the lowest filling of the orbitals (4 atoms, 25 k-points, spin-polarised, light settings): 6 s on 4 vCPUs (AMD EPYC).", "r²SCANh single point with band energies, stopped by an error, 2 runs (4 atoms, 49 k-points, bands at 6 k-points, spin-polarised): 32 s to 1.9 min each on 16 vCPUs.", "Together these used 60 vCPU-minutes."]}}